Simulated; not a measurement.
{"formula": "WMoNi6", "space_group": "Pmm2", "property": "Bader charges", "method": {"name": "r²SCAN, with Bader's analysis of the density", "program": "our DFT code", "known_error": "In our tests on over 100 crystals, our DFT code's and VASP's mean charges of an element differed by 0.01 e in the median, and by about 0.3 e at most, in perchlorates, where our DFT code's match a calculation with all the electrons."}, "notes": ["A Bader charge is not an oxidation state: in a salt it's usually smaller, and in an alloy it also counts how the atoms share the space.", "Our own script averages the atoms' charges, and gives any maximum of the density on a bond between two like atoms of a non-metal or metalloid to those atoms.", "Electrons between the atoms, as in an electride, count as an atom's unless the density has a maximum there.", "The values leave out spin–orbit coupling."], "structure": {"cell": {"a": 4.202, "b": 4.98, "c": 4.418}, "sites": [["W", "1a", 0, 0, 0], ["Mo", "1d", 0.5, 0.5, 0.3085], ["Ni", "1b", 0, 0.5, 0.9886], ["Ni", "1c", 0.5, 0, 0.3197], ["Ni", "2g", 0, 0.252, 0.4948], ["Ni", "2h", 0.5, 0.2485, 0.8135]], "relaxed_in": "r²SCAN", "starting_structure": "a calculated one from the Open Quantum Materials Database"}, "values": {"mean_charges_e": {"W": 0.84, "Mo": 0.8, "Ni": -0.27}, "mean_basin_volumes_Å3": {"W": 13.5, "Mo": 12.8, "Ni": 11.0}}, "ground_state": {"method": "r²SCAN", "program": "our DFT code", "energy_above_hull_meV_per_atom": 0, "magnetic_order": "none"}, "run_times": {"this_property": ["Our DFT code, r²SCAN single point with Bader charges (8 atoms, 896 k-points): 80 s on 4 vCPUs (AMD EPYC)."]}}